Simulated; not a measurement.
{"formula": "BaFe4O7", "space_group": "P6_3/m", "property": "surface energy and band edges", "of": {"face": "(1 0 -1 1)", "termination": "half a plane of O, with Ba (out of BaO2) at 0.77 Å, 2 O (out of BaO2) at 1.43 Å, Fe at 1.62 Å, Fe at 1.87 Å, O at 2.09 Å, half a plane of O at 2.19 Å and Fe at 2.58 Å beneath it as cut"}, "method": {"name": "r²SCAN+U (U = 2.5 eV on Fe) on a slab, with HSE06 for the band edges that are marked so", "program": "dft", "known_error": "Magnets with a gap are untested, and on ten faces of other crystals ionisation energies were on average 0.8 eV too low in r²SCAN and 0.4 eV off in HSE06, and up to 1.7 and 1.1 too low. No slab in those tests had a U."}, "notes": ["The slab was started in the crystal's magnetic order, and no other was tried at the face.", "The band edges are the crystal's own, and leave out the face's states in the gap.", "The moments are sizes, for each element's outermost atoms, however deep those lie. Each is within a sphere whose radius is about 0.4 of its atom's shortest bond, so a change in that bond at the face changes the value by that alone.", "The cut isn't flat, but goes round some atoms.", "The cut breaks 13.3 Fe–O (1.99 to 2.06 Å) and 8.0 Ba–O (2.85 to 2.98 Å) bonds per nm², for the two new faces together.", "With a U, the d or f electrons at a face may have several states, and no other was sought.", "The slab is bare and stoichiometric. A learned potential (PET-OMat) chose its cut and starting positions, from which r²SCAN+U relaxed it, with its middle held. A reconstruction may have been missed.", "The remaining notes are on the crystal's structure and ground state.", "In our tests on oxides, the gap in r²SCAN with a U missed measured ones by 0.5 eV on average, and was about as often too wide as too narrow.", "r²SCAN+U can choose the wrong magnetic order, or give one to a crystal that really has none."], "values": {"surface_energy_J_per_m2": 1.22, "ionisation_energy_eV": 5.78, "electron_affinity_eV": 3.45, "ionisation_energy_hse06_eV": 6.47, "electron_affinity_hse06_eV": 3.18, "gap_at_face_eV": 1.37, "filled_surface_states_above_valence_top_eV": 0.45, "empty_surface_states_below_conduction_bottom_eV": 0.5, "tensile_surface_stress_averaged_over_directions_N_per_m": 0.3, "outer_atoms_move_out_from_slab_middle_A": {"O": 0.08}, "moment_within_spheres_of_topmost_atoms_μB": {"Fe": 3.54}, "their_moment_within_spheres_in_the_crystal_μB": {"Fe": 3.66}}, "structure": {"cell": {"a": 5.163, "c": 13.835}, "sites": [["Ba", "2c", "1/3", "2/3", 0.25], ["Fe", "4e", 0, 0, 0.1156], ["Fe", "4f", "1/3", "2/3", 0.5083], ["O", "2a", 0, 0, 0.25], ["O", "12i", 0.0093, 0.3556, 0.0818]], "relaxed_in": "r²SCAN+U (U = 2.5 eV on Fe)", "starting_structure": "a measured one from the Crystallography Open Database", "slab": {"atoms": 120, "thickness_A": 21.3, "surface_cell": {"a": 5.16, "b": 14.77, "gamma": 79.9}}}, "ground_state": {"method": "r²SCAN+U", "program": "dft", "energy_above_hull_meV_per_atom": 0, "magnetic_order": "antiferromagnetic"}, "notes_on_the_results": {"notes": ["Another cut of this face gives 1.11 J/m²."]}, "run_times": {"this_property": ["The learned potential PET-OMat, first guess at the structure, which DFT may not use (24 atoms): 7 s on 4 vCPUs (AMD EPYC).", "The learned potential PET-OMat, screening and relaxations of candidate slabs, 5 runs: from 64 s (at most 96 atoms, 1 face) to 6.5 min (at most 200 atoms, 6 faces) on 16 vCPUs, summing to 15 min.", "r²SCAN+U relaxation in a fixed cell, 8 runs (spin-polarised, cell with vacuum): from 16 s (24 atoms, 16 k-points, 5 steps) to 4.6 min (120 atoms, 8 k-points, 6 steps) on 16 vCPUs (AMD EPYC), summing to 20 min.", "r²SCAN+U single point, 13 runs (spin-polarised): from 13 s (24 atoms, 48 k-points) to 5.6 min (120 atoms, 8 k-points, cell with vacuum) on 16 vCPUs, summing to 18 min.", "r²SCAN+U single point, 3 runs (24 atoms, spin-polarised): from 18 s (32 k-points) to 25 s (16 k-points, cell with vacuum) on 4 vCPUs (AMD EPYC), summing to 66 s.", "r²SCAN+U single point with band energies, 4 runs (spin-polarised, cell with vacuum): from 59 s (48 atoms, 16 k-points, bands at 14 k-points) to 6.8 min (120 atoms, 8 k-points, bands at 22 k-points) on 16 vCPUs (AMD EPYC), summing to 19 min.", "r²SCAN+U single point with band energies (24 atoms, 32 k-points, bands at 1 k-point, spin-polarised): 15 s on 4 vCPUs (AMD EPYC).", "HSE06 single point with band energies (24 atoms, 32 k-points, bands at 2 k-points, spin-polarised): 76 s on 16 vCPUs (AMD EPYC).", "HSE06 single point, 4 runs (spin-polarised, cell with vacuum): from 45 s (24 atoms, 9 k-points) to 4.3 min (72 atoms, 3 k-points) on 16 vCPUs (AMD EPYC), summing to 13 min.", "Together these used 23 vCPU-hours.", "These runs were for 4 cuts of its faces together."]}}